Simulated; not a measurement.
{"molecule": "CuCp(thf)", "what": "The cross section and rate for the ionisation of (cyclopentadienyl)(tetrahydrofuran)copper by electrons, with its polarisability, in the gas", "formula": "C9H13CuO", "ligands": {"Cp": "cyclopentadienyl", "thf": "tetrahydrofuran"}, "about": "Each species is calculated as one molecule in vacuum, in its lowest form found. Molecules are chosen to fill series, and some have never been made.", "series": ["The ions of MCp(thf), in the gas", "The ions of Cu(thf)X, in the gas", "The ions of CuCpL (L neutral), in the gas"], "method": {"structure": "The lowest form found of the neutral, a singlet, from starts that the learned potential OrbMol-v2 proposed. It was relaxed in ωB97X-D3(BJ), in PySCF.", "cross_section": "The binary-encounter-Bethe (BEB) model of Kim and Rudd (Phys. Rev. A 50, 3954), a formula with no fitted constant, on the binding and kinetic energies of Hartree–Fock orbitals from PySCF 2.15.1. Those are in def2-TZVP. The level with the largest share (94%) of the orbital that ωB97X-D3(BJ)'s ion lacks is moved to ωB97M-V's vertical ionisation energy, as is any that lies above that, and the others keep Hartree–Fock's energies, which are often too deep. The rates depend strongly on those levels, so they're rougher than the peak. It's the total over all the ions that a collision gives, but leaves out excitation followed by autoionisation. Orbitals of like energies are listed together. Atoms beyond Ne have that basis uncontracted, and SBKJC core potentials, after Huo and Kim (Chem. Phys. Lett. 319, 576). Ionisation from those cores is left out.", "on_G₀W₀'s_levels": "The same sum, on ωB97X-D3(BJ)'s orbitals in that basis, with their binding energies from PySCF's G₀W₀ (density-fitted, by analytic continuation), and with no level moved. Each estimates a band of the photoelectron spectrum, without spin–orbit coupling, though beyond about 20 eV a real band often breaks up into satellites. Levels that DFT puts deeper than 40 eV only keep DFT's energies, and are marked so. A level's make-up is Löwdin's, in the free atoms' orbitals.", "dipole_and_polarisability": "ωB97M-V without its VV10 term, in PySCF, with all electrons in x2c-TZVPPall and diffuse functions. The polarisability is the electronic part alone, from the dipole in small static fields."}, "checks_against_measurements": ["On 1 measured peak cross section of a transition metal's compound, BEB on Hartree–Fock's levels is off by 0.30 Å² (2.0%), but that is too few to judge. BEB on G₀W₀'s levels is off by 9.7%.", "The rates, and the cross sections away from the peak, aren't checked.", "On 23 measured first photoelectron bands of transition metals' compounds (mostly closed shells), G₀W₀ is off by a mean of 0.25 eV (2.6%) and at most 0.7 eV, which passes the limit of 5% that was set beforehand. Their deeper levels aren't checked.", "On 16 measured polarisabilities (of hydrides, halides, three metallocenes and OsO4), ωB97M-V is off by a mean of 0.31 Å³ (3.6%), which passes the limit of 6% that was set beforehand, as do its trends. It had no case like this one, so this counts as unchecked."], "vertical_ionisation_energy_eV": {"ωB97M-V": 6.93, "PBE0-D3(BJ)": 6.8, "r²SCAN-D4": 6.69, "B2GP-PLYP-D3(BJ)": 6.95}, "Hartree–Fock_orbitals_[binding_eV,kinetic_eV,electrons]": [[7.1, 43.8, 4, "moved to the ionisation energy"], [11.5, 189.2, 2], [12.3, 189.7, 4], [12.7, 224.9, 4], [13.3, 41.2, 6], [13.4, 88.0, 2], [13.5, 99.4, 2], [13.7, 40.0, 2], [14.1, 44.0, 2], [14.2, 56.0, 4], [14.8, 57.9, 2], [15.7, 37.8, 2], [16.8, 38.8, 2], [17.6, 38.3, 2], [18.1, 28.2, 2], [19.1, 36.5, 6], [19.6, 33.3, 2], [22.4, 38.3, 2], [23.3, 40.7, 2], [24.9, 41.2, 4], [27.7, 39.8, 2], [29.3, 40.4, 2], [30.5, 37.9, 2], [38.7, 66.2, 2], [91.2, 137.1, 6], [139.8, 72.0, 2], [305.6, 435.9, 18], [560.8, 794.4, 2]], "BEB_cross_section_Å²": {"8 eV": 0.545, "10 eV": 1.56, "12 eV": 2.44, "15 eV": 4.29, "20 eV": 8.63, "30 eV": 15.9, "50 eV": 22.7, "70 eV": 24.7, "100 eV": 24.7, "200 eV": 20.7, "500 eV": 12.8, "1000 eV": 7.99}, "its_peak": {"eV": 84, "Å²": 24.9}, "BEB_rate_coefficient_for_Maxwellian_electrons_m³_per_s": {"kT = 2 eV": {"value": 1.7e-15, "with_the_methods'_highest_and_lowest_ionisation_energies": [1.6e-15, 2e-15]}, "kT = 3 eV": {"value": 8.1e-15, "with_the_methods'_highest_and_lowest_ionisation_energies": [8e-15, 9e-15]}, "kT = 5 eV": {"value": 3.8e-14, "with_the_methods'_highest_and_lowest_ionisation_energies": [3.8e-14, 4e-14]}, "kT = 10 eV": {"value": 1.7e-13, "with_the_methods'_highest_and_lowest_ionisation_energies": [1.7e-13, 1.8e-13]}}, "on_G₀W₀'s_levels": {"G₀W₀_levels_[binding_eV,kinetic_eV,electrons,make-up]": [[6.9, 78.3, 4, "78% C 2p"], [8.6, 215.5, 2, "79% Cu 3d"], [8.9, 247.5, 4, "94% Cu 3d"], [9.3, 206.6, 4, "78% Cu 3d"], [11.7, 71.4, 2, "49% O 2p, 23% C 2p"], [12.1, 39.3, 4, "76% C 2p, 20% H 1s"], [12.4, 33.9, 4, "66% C 2p, 30% H 1s"], [12.8, 39.9, 4, "68% C 2p, 21% H 1s"], [12.9, 35.2, 2, "77% C 2p"], [13.2, 36.5, 2, "76% C 2p"], [13.5, 46.8, 2, "51% C 2p, 24% O 2p"], [14.8, 37.1, 2, "52% C 2p, 30% H 1s"], [15.4, 37.3, 2, "52% C 2p, 21% O 2p"], [16.4, 27.4, 2, "56% C 2p, 30% H 1s"], [16.5, 38.9, 2, "48% C 2p, 24% H 1s"], [16.9, 36.6, 4, "48% C 2p, 24% C 2s"], [17.4, 35.1, 2, "51% C 2p, 23% O 2p"], [18.0, 32.1, 2, "51% C 2p, 20% O 2p"], [20.3, 39.9, 2, "30% C 2p, 29% C 2s"], [21.1, 41.6, 4, "43% C 2s, 28% C 2p"], [21.3, 41.9, 2, "55% C 2s, 30% C 2p"], [24.5, 41.3, 2, "53% C 2s, 21% H 1s"], [25.6, 40.2, 4, "59% C 2s, 21% C 2p"], [33.0, 66.1, 2, "58% O 2s"], [78.0, 137.0, 6, "100% Cu 3p", "DFT's"], [121.8, 71.9, 2, "99% Cu 3s", "DFT's"], [279.6, 435.5, 18, "99% C 1s", "DFT's"], [524.6, 793.8, 2, "100% O 1s", "DFT's"]], "BEB_cross_section_Å²": {"8 eV": 0.342, "10 eV": 1.17, "12 eV": 2.14, "15 eV": 4.97, "20 eV": 10.6, "30 eV": 19.3, "50 eV": 27.0, "70 eV": 29.0, "100 eV": 28.8, "200 eV": 24.0, "500 eV": 14.9, "1000 eV": 9.26}, "its_peak": {"eV": 81, "Å²": 29.2}, "BEB_rate_coefficient_for_Maxwellian_electrons_m³_per_s": {"kT = 2 eV": 1.4e-15, "kT = 3 eV": 8.1e-15, "kT = 5 eV": 4.3e-14, "kT = 10 eV": 2e-13}, "agreement": "Its first level, at 6.92 eV, is within 1% of ωB97M-V's vertical ionisation energy without its spin–orbit shift. Its peak is 17% above that on Hartree–Fock's levels, and its rate at kT = 3 eV is 1% above theirs."}, "in_ωB97M-V": {"dipole_moment_D": 5.54, "mean_polarisability_Å³": 18.9}, "atoms_in_ωB97X-D3(BJ)_Å": "Cu 0.000 0.000 0.000; C 1.149 1.857 1.325; C 2.096 1.382 0.384; C 2.178 -0.031 0.503; C 1.275 -0.440 1.545; C 0.627 0.745 2.038; H 0.865 2.900 1.478; H 2.669 1.995 -0.316; H 2.866 -0.685 -0.035; H 1.200 -1.440 1.975; H -0.074 0.786 2.873; C -0.801 2.704 -1.826; C -1.965 2.552 -0.816; C -2.438 1.113 -1.023; O -1.261 0.409 -1.473; C -0.646 1.303 -2.430; H -1.012 3.450 -2.606; H 0.121 2.999 -1.306; H -2.778 3.274 -0.983; H -1.595 2.678 0.211; H -2.802 0.611 -0.117; H -3.202 1.037 -1.816; H -1.192 1.199 -3.384; H 0.393 0.977 -2.563", "run_times": ["ωB97X-D3(BJ) relaxations of a neutral species, with its vibrations, and its single points in four functionals and with spin–orbit coupling, and its ions at that structure, its Hartree–Fock orbitals and its dipole in small fields, in PySCF (24 atoms): 1,167 s on 16 vCPUs (AMD EPYC).", "ωB97X-D3(BJ) single points of a neutral and its cation, with the neutral's Hartree–Fock orbitals and G0W0 levels, in PySCF (24 atoms): 342 s on 16 vCPUs (AMD EPYC)."]}